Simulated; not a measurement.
{"formula": "K2Co(NO2)2Cl2", "space_group": "P-1", "property": "magnetic ground state among collinear orders", "method": {"name": "r²SCAN+U (U = 2.3 eV on Co)", "program": "dft", "known_error": "On oxides and halides with a U in our tests, it told rightly whether a magnet has a net moment or is an antiferromagnet in 158 of 184, missed measured ordered moments by 0.3 μB on average, and gave an order to 10 of 11 that really have none. Its competing phases and elements may have used any of our builds. Put on one zero, their energies agreed within 0.13 meV per atom in nine of ten, but about one magnetic run in fifty ended in another state."}, "notes": ["The moments are spins alone, and a site's is that within a sphere whose radius is about 0.4 of its atom's shortest bond.", "In our tests on oxides, the gap in r²SCAN with a U missed measured ones by 0.5 eV on average, and was about as often too wide as too narrow."], "caution": "Some of these results are doubtful; see the notes after them.", "structure": {"cell": {"a": 4.124, "b": 7.25, "c": 8.18, "alpha": 59.51, "beta": 82.29, "gamma": 76.44}, "sites": [["K", "2i", 0.3857, 0.298, 0.3933], ["Co", "1a", 0, 0, 0], ["N", "2i", 0.3042, 0.2456, 0.8464], ["Cl", "2i", -0.0195, 0.9558, 0.7288], ["O", "2i", 0.1954, 0.4074, 0.6949], ["O", "2i", 0.5703, 0.2514, 0.9013]], "relaxed_in": "r²SCAN+U (U = 2.3 eV on Co)", "starting_structure": "a calculated one from the Alexandria database"}, "values": {"magnetic_order": "antiferromagnetic", "kind_of_order_is_decided_in_this_method": true, "net_moment_μB_per_formula_unit": 0.0, "site_moments_μB": {"Co": [2.6, -2.6], "Cl": [0.04, -0.04]}, "list_of_orders": [{"order": "the ground state's order (spins opposed in none of the Co–Co pairs at 4.12 Å, all at 7.25 Å and none at 7.70 Å)", "energy_meV_per_magnetic_atom": -1.6}, {"order": "spins opposed in none of the Co–Co pairs at 4.12 Å, none at 7.25 Å and all at 7.70 Å", "energy_meV_per_magnetic_atom": -1.6}, {"order": "spins opposed in all of the Co–Co pairs at 4.12 Å, none at 7.25 Å and all at 7.70 Å", "energy_meV_per_magnetic_atom": -0.3}, {"order": "spins opposed in all of the Co–Co pairs at 4.12 Å, all at 7.25 Å and none at 7.70 Å", "energy_meV_per_magnetic_atom": -0.3}, {"order": "parallel spins", "energy_meV_per_magnetic_atom": 0}]}, "ground_state": {"method": "r²SCAN+U", "program": "dft", "energy_above_hull_meV_per_atom": 134}, "notes_on_the_results": {"notes": ["By their coarse meshes of k-points, the list's energies can be several meV off.", "The crystal's relaxation moved far from the starting structure.", "Spins are parallel out to 4.12 Å, and opposed in all of the Co–Co pairs at 7.25 Å and in all at 7.45 Å. The spins form alternating (011) layers, 6.5 Å apart.", "This is the lowest state found from nine collinear starts. The list's distances and energies, per Co, are from rougher runs with fewer k-points, on the structure relaxed from parallel spins. With the full k-points, and relaxed only where that promised a gain, this state lies 1.6 meV per Co below parallel spins. Relaxing this order promised next to no gain, so its structure is the one to which the parallel start relaxed. The list leaves out further states, from 0.0 up.", "The electrons with a U may settle in several states, and this is the lowest that a search found in this cell."]}}